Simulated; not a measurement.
{"formula": "NiS", "space_group": "R3m", "property": "the formation energy and the cohesive energy", "method": {"name": "the RPA on formation and cohesion, starting from the crystal as relaxed in r²SCAN", "program": "VASP 6.6.1", "as_run": ["VASP calculated the energy by the RPA, with exact exchange, on r²SCAN's orbitals, for the structure that r²SCAN relaxed, and moved no atom."], "by_quantity": ["formation energy, cohesive energy: RPA"], "in_general": "Exact exchange plus correlation in the random-phase approximation (RPA), on r²SCAN's orbitals, for the relaxed crystal, its elements and most free atoms, without vibrations. It takes metals and magnets. In our tests it missed 41 measured formation enthalpies by 0.05 eV per atom on average, and r²SCAN by 0.07. Twelve light insulators' cohesive energies were 0.1 to 0.4 eV per atom below the measurements in Goldzak et al. (2022). VASP gives the exchange and correlation energies. In a second check, our DFT code repeats them for the crystal and most elements, but no free atom. Our own scripts combine and extrapolate runs with several cutoffs, k-meshes, boxes and frozen cores.", "caveats": ["In our two tests on magnetic alloys the RPA was no surer than r²SCAN: both came within 0.02 eV per atom of CoPt's measured formation enthalpy, and bound FePt about 0.1 too strongly.", "The error is judged from the changes with the k-mesh and from tests against a second program. The cohesive energy's error also has an allowance for the free atoms, which is largest, and partly a guess, for an open d shell. Both errors leave out the RPA's own error.", "The ground state's runs didn't search the filling of the open d or f shell, so a state of lower energy, perhaps with a gap, may have been missed.", "The RPA's orbitals, r²SCAN's and not PBEsol's, were chosen here partly because they matched measured energies and volumes slightly better, in tests that may have included this crystal."]}, "notes": ["VASP calculated the energy by the RPA, with exact exchange, on r²SCAN's orbitals, for the structure that r²SCAN relaxed, and moved no atom.", "In our two tests on magnetic alloys the RPA was no surer than r²SCAN: both came within 0.02 eV per atom of CoPt's measured formation enthalpy, and bound FePt about 0.1 too strongly.", "The error is judged from the changes with the k-mesh and from tests against a second program. The cohesive energy's error also has an allowance for the free atoms, which is largest, and partly a guess, for an open d shell. Both errors leave out the RPA's own error. The calculations went as far as 64 k-points for NiS, with reduced cutoffs on the finest mesh."], "values": {"formation_energy_by_the_RPA_in_eV_per_atom": -0.37, "cohesive_energy_by_the_RPA_in_eV_per_atom": 3.87}, "structure": {"cell": {"a": 9.562, "c": 3.153}, "sites": [["Ni", "9b", 0.0874, 0.9126, 0], ["S", "9b", 0.2213, 0.7787, 0.1419]], "relaxed_in": "r²SCAN", "starting_structure": "a measured one from the Crystallography Open Database"}, "notes_on_the_results": {"notes": ["Formation energy by the RPA: −0.37 ± 0.05 eV per atom, from ferromagnetic fcc Ni (space group Fm-3m) and orthorhombic S₈ (space group Fddd), whose energies were found beforehand. r²SCAN makes the moments of metallic Ni too large, so the magnetic part of its energy is the RPA's on PBEsol's orbitals, which in VASP changes the metal's energy by only 0.001 eV for each Ni atom. That form of S is over our size limit for this set-up of the RPA, so its energy is taken as that of rhombohedral S₆ (space group R-3), less the 40 meV per atom by which r²SCAN+rVV10 puts that above it. Solid Ni and S are as r²SCAN+rVV10 relaxed them.", "r²SCAN itself gives a formation energy of −0.454 eV per atom.", "Cohesive energy by the RPA: 3.87 ± 0.31 eV per atom, from free atoms, without zero-point motion. For comparison, it gives 4.3 ± 0.6 for ferromagnetic fcc Ni and 2.73 for orthorhombic S₈, in eV per atom.", "r²SCAN itself gives a cohesive energy of 4.26 eV per atom. On the same structure as the RPA, exact exchange alone gives −1.0 eV per atom, so that without correlation the crystal wouldn't be bound.", "NiS was run with spin, in the magnetic order that it was relaxed in, and r²SCAN's orbitals give it up to 0.6 μB on an atom."], "on_the_method": {"uncertainty_of_the_calculation": {"formation energy": "0.05 eV per atom", "cohesive energy": "0.31 eV per atom"}}}, "run_times": {"this_calculation": ["Choice of k-meshes: 1 s on 4 vCPUs (AMD EPYC).", "VASP, r²SCAN ground state, 2 runs (12 atoms, spin-polarised): 42 s (2×2×2 k-mesh) and 44 min (12×12×12 k-mesh) on 16 vCPUs.", "VASP, RPA@r²SCAN total energy with its ground state (12 atoms, 2×2×2 k-mesh, 460 eV cutoff, all bands, 307 eV response cutoff, spin-polarised): 82 min on 32 vCPUs (AMD EPYC).", "VASP, RPA@r²SCAN total energy at reduced cutoffs with its ground state, 3 runs (12 atoms, 380 eV cutoff, bands to 220 eV, 150 eV response cutoff, spin-polarised): from 12 min (2×2×2 k-mesh) to 3.0 h (4×4×4 k-mesh) on 32 vCPUs, summing to 3.5 h.", "Together these used 167 vCPU-hours."]}}